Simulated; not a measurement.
{"formula": "CuNiTe2", "space_group": "P-4m2", "property": "relaxed structure and formation energy", "method": {"name": "r²SCAN+rVV10", "program": "dft", "known_error": "On layered crystals in our tests, it missed measured formation enthalpies by 0.08 eV per atom and volumes by 1.9% on average. Its competing phases and elements may have used any of our builds. Put on one zero, their energies agreed within 0.13 meV per atom in nine of ten, but about one magnetic run in fifty ended in another state."}, "notes": ["A learned potential took the relaxation's first steps, and DFT finished it. No distortion of lower symmetry was looked for, except any that an order of spins or orbitals brings, so the crystal may be unstable against one.", "The values with spin–orbit coupling rest on a further run, with no atom moved. All the others leave it out.", "The hull is built from a list of measured and predicted phases of these elements, in the same method. Most of those were relaxed by a learned potential and then loosely by DFT, which in a few left the potential's cell as it was.", "In our tests the cohesive energies of 22 transition metals missed by 0.4 eV per atom on average, and a compound carries its elements' errors in proportion.", "The states at the Fermi level are averaged over about 0.1 eV.", "The formation energy is relative to fcc Cu, ferromagnetic fcc Ni and trigonal Te.", "Our list of phases has no other structure of this formula, so none was compared."], "values": {"formation_energy_eV_per_atom": -0.087, "energy_above_hull_meV_per_atom": 96, "cohesive_energy_eV_per_atom": 3.6, "band_gap_eV": 0.0, "states_at_fermi_level_per_eV_per_atom": 0.72, "unenhanced_sommerfeld_coefficient_mJ_per_K2_per_mol_of_atoms": 1.69, "density_g_per_cm3": 7.29, "volume_Å3_per_atom": 21.48, "magnetic_order": "none", "formation_energy_with_spin_orbit_eV_per_atom": -0.083, "band_gap_with_spin_orbit_eV": 0.0, "states_at_fermi_level_with_spin_orbit_per_eV_per_atom": 0.73, "dimensions_of_bonding": 2, "is_polar": false, "nearest_neighbours_Å": {"Cu–Te": 2.54, "Ni–Te": 2.54}, "neighbours": {"Cu": "4 Te at 2.54 Å and 4 Ni at 2.67 Å [CuTe₄ tetrahedron, angles 96 to 117°]", "Ni": "4 Te at 2.54 Å and 4 Cu at 2.67 Å [NiTe₄ tetrahedron, angles 96 to 117°]", "Te": "2 Cu at 2.54 Å and 2 Ni at 2.54 Å"}, "shortest_distances_of_other_pairs_Å": {"Cu–Cu": 3.77, "Ni–Ni": 3.77}, "lowest_mixture_of_other_formulas": [{"formula": "NiTe2", "space_group": "P-3m1", "share_of_atoms": 0.75, "formation_energy_eV_per_atom": -0.245, "structure_is_from": "the Materials Project"}, {"formula": "Cu", "share_of_atoms": 0.25}], "energy_above_that_mixture_meV_per_atom": 96}, "structure": {"cell": {"a": 3.773, "c": 6.035}, "sites": [["Cu", "1a", 0, 0, 0], ["Ni", "1b", 0.5, 0.5, 0], ["Te", "2g", 0, 0.5, 0.2818]], "relaxed_in": "r²SCAN+rVV10", "before_relaxation": {"source": "a calculated one from the Alexandria database", "space_group": "P-4m2", "cell": {"a": 3.808, "c": 6.101}, "sites": [["Cu", "1a", 0, 0, 0], ["Ni", "1b", 0.5, 0.5, 0], ["Te", "2g", 0, 0.5, 0.2836]]}}, "notes_on_the_results": {"notes": ["Through its 4 Te, Cu shares edges with 4 Ni, and corners with 4 Cu (Cu–Te–Cu 96°). Through its 4 Te, Ni shares edges with 4 Cu, and corners with 4 Ni (Ni–Te–Ni 96°).", "The strongest bonds, judged by their lengths, form layers, and the shortest contact between those is Te–Te at 3.75 Å.", "No lower state came from starting with parallel or opposed spins."]}, "run_times": {"relaxation_and_ground_state": ["The learned potential PET-OMat, first guess at the structure, which DFT may not use (4 atoms): 15 s on 4 vCPUs (AMD EPYC).", "r²SCAN+rVV10 single point, 12 runs: from 5 s (4 atoms, 400 k-points, light settings) to 27 s (8 atoms, 192 k-points, spin-polarised, light settings) on 4 vCPUs (AMD EPYC), summing to 2.7 min.", "r²SCAN+rVV10 single point (8 atoms, 250 k-points, spin-polarised, light settings): 12 s on 16 vCPUs (AMD EPYC).", "r²SCAN+rVV10 relaxation (4 atoms, 432 k-points, 6 steps): 17 s on 4 vCPUs (AMD EPYC).", "r²SCAN+rVV10 relaxation (4 atoms, 2,592 k-points, 5 steps): 19 s on 16 vCPUs (AMD EPYC).", "r²SCAN+rVV10 single point with band energies (4 atoms, 512 k-points, bands at 224 k-points): 12 s on 4 vCPUs (AMD EPYC).", "r²SCAN+rVV10 single point with density of states (4 atoms, 1,728 k-points): 24 s on 4 vCPUs (AMD EPYC).", "r²SCAN+rVV10+SOC single point with density of states (4 atoms, 1,728 k-points): 25 s on 16 vCPUs (AMD EPYC).", "Together these used 30 vCPU-minutes."]}}